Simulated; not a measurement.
{"formula": "Y3Ni4Sn4", "space_group": "Immm", "property": "Mössbauer parameters", "of": {"nucleus": "119Sn"}, "method": {"name": "r²SCAN", "program": "dft", "known_error": "In our tests its isomer shifts missed 27 measured ones by 0.12 mm/s on average, and its splittings were typically a quarter off, and too large for tin(II)."}, "notes": ["The parameters are for atoms at rest. Velocities are for the γ ray of 23.87 keV. The splitting has the sign of eQVzz, for the excited level's tabulated quadrupole moment Q of −132 mb (Stone, IAEA, INDC(NDS)-0833, 2021). A site's number counts its element's sites in the structure's order.", "The isomer shift is against CaSnO₃ or SnO₂, from the density at the nucleus by a straight line that is fitted to the measured shifts of 27 sites. How well it ranks similar crystals hasn't been tested.", "Spin–orbit coupling is left out, which can move the gradients at and beside Sn. In our tests it moved some heavy elements' by next to nothing, and Bi's in Bi₂Se₃ by over half."], "structure": {"cell": {"a": 4.066, "b": 4.427, "c": 25.169}, "sites": [["Y", "2a", 0, 0, 0], ["Y", "4j", 0.5, 0, 0.3458], ["Ni", "4i", 0, 0, 0.2538], ["Ni", "4j", 0.5, 0, 0.0974], ["Sn", "4i", 0, 0, 0.4438], ["Sn", "4j", 0.5, 0, 0.1961]], "relaxed_in": "r²SCAN", "starting_structure": "a guess, made by putting other elements into a known structure and scaling its cell"}, "values": {"sites": {"Sn1": {"isomer_shift_mm_per_s": 1.76, "quadrupole_splitting_mm_per_s": 1.49, "Vzz_1e21_V_per_m2": -17.9, "asymmetry": 0.08, "Vzz_axis": "along b"}, "Sn2": {"isomer_shift_mm_per_s": 1.62, "quadrupole_splitting_mm_per_s": 0.11, "Vzz_1e21_V_per_m2": -1.27, "asymmetry": 0.59, "Vzz_axis": "along c (towards a neighbouring Ni)"}}, "mean_isomer_shift_mm_per_s": 1.69}, "ground_state": {"method": "r²SCAN", "program": "dft", "energy_above_hull_meV_per_atom": 93, "magnetic_order": "none"}, "notes_on_the_results": {"notes": ["At Sn2, a coarser mesh of k-points changes the quadrupole splitting by 0.01 mm/s.", "By Löwdin's projections, Sn1's valence shell holds 1.37 s and 3.20 p electrons, of which the p orbital along the axis of Vzz holds 1.17 electrons, and the two across it 1.01 each on average; Sn2's valence shell holds 1.39 s and 3.26 p electrons, of which the p orbital along the axis of Vzz holds 1.07 electrons, and the two across it 1.09 each on average. These counts move charge from anions to cations, so they compare only between sites with like neighbours, and to about 0.03 electron. In our tests an imbalance of under 0.2 electron followed the gradient poorly. In a few test crystals an s electron was worth about +3.6 mm/s of shift, and a p electron −0.4."]}, "run_times": {"this_property": ["r²SCAN single point with electric field gradients (11 atoms, 880 k-points): 23 s on 16 vCPUs (AMD EPYC).", "r²SCAN single point with electric field gradients (11 atoms, 392 k-points): 51 s on 4 vCPUs (AMD EPYC).", "r²SCAN single point (11 atoms, 392 k-points): 83 s on 4 vCPUs (Intel Xeon).", "Together these used 15 vCPU-minutes."]}}